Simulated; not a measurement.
{"formula": "BiHgN", "space_group": "C2/m", "property": "relaxed structure and formation energy", "method": {"name": "r²SCAN+rVV10", "program": "dft", "known_error": "On layered crystals in our tests, it missed measured formation enthalpies by 0.08 eV per atom and volumes by 1.9% on average. Its competing phases and elements may have used one too. Put on one zero, their energies agreed within 0.13 meV per atom in nine of ten, but about one magnetic run in fifty ended in another state."}, "notes": ["The values with spin–orbit coupling rest on a further run, with no atom moved. All the others leave it out.", "The hull is built from a list of measured and predicted phases of these elements, in the same method. Most of those were relaxed by a learned potential and then loosely by DFT, which in a few left the potential's cell as it was.", "Without spin–orbit coupling, which lowers free atoms of Tl, Pb, Bi and Po, the cohesive energy is too high.", "The formation energy is relative to rhombohedral Bi, solid Hg and N₂ molecules.", "Our list of phases has no other structure of this formula, so none was compared."], "caution": "Some of these results are doubtful; see the notes after them.", "structure": {"cell": {"a": 8.692, "b": 5.027, "c": 8.967, "beta": 108.29}, "sites": [["Bi", "4i", 0.0618, 0, 0.1754], ["Hg", "4i", 0.2713, 0, 0.8219], ["N", "4i", 0.4382, 0, 0.5036]], "relaxed_in": "r²SCAN+rVV10", "before_relaxation": {"source": "a calculated one from the Open Quantum Materials Database", "space_group": "P-1", "cell": {"a": 5.089, "b": 5.103, "c": 10.417, "alpha": 103.01, "beta": 90.16, "gamma": 119.82}, "sites": [["Bi", "2i", 0.0456, 0.0894, 0.1488], ["Hg", "2i", 0.2855, 0.572, 0.8437], ["N", "2i", 0.3989, 0.0159, 0.5008]]}}, "values": {"formation_energy_eV_per_atom": 0.136, "energy_above_hull_meV_per_atom": 152, "cohesive_energy_eV_per_atom": 2.56, "band_gap_eV": 0.0, "states_at_fermi_level_per_eV_per_atom": null, "unenhanced_sommerfeld_coefficient_mJ_per_K2_per_mol_of_atoms": null, "density_g_per_cm3": 7.56, "volume_Å3_per_atom": 31.0, "magnetic_order": "none", "formation_energy_with_spin_orbit_eV_per_atom": 0.128, "band_gap_with_spin_orbit_eV": 0.0, "states_at_fermi_level_with_spin_orbit_per_eV_per_atom": null, "dimensions_of_bonding": 2, "is_polar": false, "nearest_neighbours_Å": {"N–N": 1.1, "Bi–Hg": 2.9}, "neighbours": {"Bi": "3 Hg at 2.90 Å and 1 Bi at 2.99 Å", "Hg": "3 Bi at 2.90 Å [trigonal plane]", "N": "1 N at 1.10 Å"}, "lowest_mixture_of_other_formulas": [{"formula": "N2", "space_group": "P4_2/mnm", "share_of_atoms": 0.333, "formation_energy_eV_per_atom": -0.047, "structure_is_from": "the Materials Project"}, {"formula": "Bi", "share_of_atoms": 0.333}, {"formula": "Hg", "share_of_atoms": 0.333}], "energy_above_that_mixture_meV_per_atom": 152}, "notes_on_the_results": {"notes": ["DFT reaches this structure both by itself and after a learned potential has taken the relaxation's first steps. No distortion of lower symmetry was looked for, except any that an order of spins or orbitals brings, so the crystal may be unstable against one.", "The crystal's relaxation began in space group P-1 with 6 atoms in the primitive cell, and ended within 0.03 Å of the higher symmetry of space group C2/m.", "The strongest bonds, judged by their lengths, form layers and separate N₂ groups, and the shortest contact between those is Hg–N at 3.58 Å.", "No lower state came from starting with parallel spins.", "It has no gap, as the valence and conduction bands overlap, by at least 0.06 eV.", "With spin–orbit coupling it has no gap, as the valence and conduction bands overlap by at least 0.06 eV. Without it there is none, as they overlap by at least 0.06 eV. The two overlaps come from different k-points, so a change in them needn't all be the coupling's.", "Its bands, in r²SCAN+rVV10, touch or overlap only slightly, and that functional can close a real gap.", "No value is given for the states at the Fermi level or the Sommerfeld coefficient, since the k-mesh may be too coarse for them."]}, "run_times": {"relaxation_and_ground_state": ["The learned potential PET-MAD, first guess at the structure, which DFT may not use (6 atoms): 19 s on 4 vCPUs (Intel Xeon).", "r²SCAN+rVV10 single point, 2 runs (6 atoms, 60 k-points, spin-polarised): 19 to 21 s each on 4 vCPUs (AMD EPYC).", "r²SCAN+rVV10 single point, 4 runs (6 atoms): from 8 s (256 k-points) to 13 s (196 k-points, light settings) on 16 vCPUs, summing to 41 s.", "r²SCAN+rVV10 relaxation, 6 runs (6 atoms): from 7 s (60 k-points, 4 steps) to 51 s (500 k-points, 10 steps) on 16 vCPUs (AMD EPYC), summing to 2.3 min.", "r²SCAN+rVV10 single point with band energies, 3 runs (6 atoms, 108 k-points): from 7 s (bands at 109 k-points) to 13 s (bands at 360 k-points) on 16 vCPUs (AMD EPYC), summing to 27 s.", "r²SCAN+rVV10 single point with band energies (6 atoms, 108 k-points, bands at 21 k-points): 11 s on 4 vCPUs (AMD EPYC).", "r²SCAN+rVV10 single point with density of states (6 atoms, 108 k-points, 864-point k-mesh for the density of states): 14 s on 16 vCPUs (AMD EPYC).", "r²SCAN+rVV10+SOC single point with density of states (6 atoms, 108 k-points, 864-point k-mesh for the density of states): 40 s on 16 vCPUs (AMD EPYC).", "r²SCAN+rVV10+SOC single point with band energies (6 atoms, 108 k-points, bands at 15 k-points): 12 s on 16 vCPUs (AMD EPYC).", "Together these used 77 vCPU-minutes."]}}